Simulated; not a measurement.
{"formula": "NaMgMn2O4", "space_group": "P-1", "property": "Bader charges", "method": {"name": "r²SCAN+U (U = 1.7 eV on Mn), with Bader's analysis of the density", "program": "our DFT code", "known_error": "In our tests on over 100 crystals, our DFT code's and VASP's mean charges of an element differed by 0.01 e in the median, and by about 0.3 e at most, in perchlorates, where our DFT code's match a calculation with all the electrons."}, "notes": ["Sites are numbered by element in the order of the structure's list, and are given only where an element's atoms differ by 0.05 e or more.", "A Bader charge is not an oxidation state: in a salt it's usually smaller, and in an alloy it also counts how the atoms share the space.", "Our own script averages the atoms' charges, and gives any maximum of the density on a bond between two like atoms of a non-metal or metalloid to those atoms.", "The remaining notes are on the crystal's structure and ground state.", "In our tests on oxides of divalent Mn or Ni, the gap in r²SCAN with a U was mostly too narrow, by up to 1.8 eV.", "r²SCAN+U can choose the wrong magnetic order, or give one to a crystal that really has none."], "values": {"mean_charges_e": {"Na": 0.85, "Mg": 1.75, "Mn": 1.62, "O": -1.46}, "charges_of_unlike_sites_e": {"Mn1": 1.47, "Mn2": 1.78, "O1": -1.5, "O2": -1.43}, "mean_basin_volumes_Å3": {"Na": 6.9, "Mg": 4.7, "Mn": 9.0, "O": 13.3}}, "structure": {"cell": {"a": 3.097, "b": 5.25, "c": 5.348, "alpha": 107.21, "beta": 92.16, "gamma": 92.4}, "sites": [["Na", "1a", 0, 0, 0], ["Mg", "1f", 0.5, 0, 0.5], ["Mn", "1e", 0.5, 0.5, 0], ["Mn", "1g", 0, 0.5, 0.5], ["O", "2i", 0.0034, 0.2569, 0.7199], ["O", "2i", 0.4553, 0.7301, 0.7219]], "relaxed_in": "r²SCAN+U (U = 1.7 eV on Mn)", "starting_structure": "a calculated one from the Materials Project"}, "ground_state": {"method": "r²SCAN+U", "program": "our DFT code", "energy_above_hull_meV_per_atom": 33, "magnetic_order": "antiferromagnetic"}, "run_times": {"this_property": ["Our DFT code, r²SCAN+U single point with Bader charges (16 atoms, 252 k-points, spin-polarised): 16 s on 16 vCPUs (AMD EPYC)."]}}